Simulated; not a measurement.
{"formula": "NiV2F12", "space_group": "P-1", "property": "band gap", "method": {"name": "HSE06, without phonons or spin–orbit coupling", "program": "dft", "known_error": "In our tests on 44 magnetic insulators of 3d metals, HSE06 missed the measured gap, mostly an edge of absorption, by 0.7 eV on average, and was usually too wide."}, "notes": ["The least direct gap is taken within one spin.", "Excitations within a partly filled d shell can absorb light far below this gap.", "Coordinates of k are in the reciprocal axes of the conventional cell.", "The remaining notes are on the crystal's structure and ground state.", "r²SCAN+U+rVV10 can choose the wrong magnetic order, or give one to a crystal that really has none."], "caution": "The crystal's structure or ground state is in some doubt; see the notes after the results.", "structure": {"cell": {"a": 4.797, "b": 5.169, "c": 8.438, "alpha": 74.38, "beta": 89.78, "gamma": 62.85}, "sites": [["Ni", "1a", 0, 0, 0], ["V", "2i", 0.2608, 0.5115, 0.7359], ["F", "2i", 0.0232, 0.2707, 0.4344], ["F", "2i", 0.0032, 0.7342, 0.8672], ["F", "2i", 0.0698, 0.2659, 0.802], ["F", "2i", 0.438, 0.7404, 0.7078], ["F", "2i", 0.4629, 0.7383, 0.066], ["F", "2i", 0.4816, 0.7331, 0.3627]], "relaxed_in": "r²SCAN+U+rVV10 (U = 2.4 eV on Ni and 1 eV on V)", "starting_structure": "a guess, made by putting other elements into another crystal's structure, and relaxing or resizing it with learned potentials"}, "values": {"band_gap_eV": 3.32, "gap_type": "between opposite spins", "valence_top_at": "zone-boundary point k = (0.5, 0, −0.5)", "conduction_bottom_at": "Γ", "least_direct_gap_eV": 3.36, "least_direct_gap_at": "zone-boundary point k = (0.5, 0, −0.5)", "sizes_of_the_largest_moments_within_atomic_spheres_μB": {"Ni": 1.76}}, "ground_state": {"method": "r²SCAN+U+rVV10", "program": "dft", "energy_above_hull_meV_per_atom": 0, "band_gap_eV": 2.42, "magnetic_order": "ferromagnetic", "kind_of_order_is_decided_in_this_method": false}, "notes_on_the_results": {"notes": ["The valence top is in the minority spin, and the conduction bottom in the other.", "The remaining notes are on the crystal's structure and ground state.", "The magnetic order is undecided, since the lowest states are too close to rank with confidence."]}, "run_times": {"this_property": ["HSE06 single point with band energies (15 atoms, 48 k-points, bands at 5 k-points, spin-polarised): 56 s on 16 vCPUs (AMD EPYC)."]}}